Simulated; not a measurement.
{"formula": "Sc8C3NS4", "space_group": "R-3m", "property": "orbital make-up of the electronic states", "method": {"name": "r²SCAN, with Löwdin's projections of the states", "program": "our DFT code", "known_error": "In our tests on 61 crystals, our DFT code and VASP agreed within 0.05 eV on a centre and 1 point on a share nine times in ten, but another choice of orbitals often changes a share by 10 to 60% of itself, and typically moves a centre by 0.1 eV, or by 0.3 for an early metal's d and 0.7 for a metal's p."}, "notes": ["Our DFT code projects the states on free atoms' orbitals, made orthogonal by Löwdin's method, and our own script averages over energy, so counts and shares are approximate.", "A shell's centre is the mean energy of the middle 80% of its filled states, over all its element's atoms, and its marks are the means around their 10% and 90% points. Its count includes its share of the bonds, so a formally empty shell has one too.", "What a shell has below the lowest energy that is counted, as in the 2s bands of N, O and F, is left out, so its count can be short.", "Energies are from the Fermi level, and states are counted down to −12 eV. A shell may have gaps between its marks, so its centre is a mean and needn't be a level. Weight in a distant band can pull a mark far out, and the centre too.", "Densities of states are of both spins, and are converged to about 5%, except beside narrow peaks and in dips. Those at the Fermi level are averaged over about 0.1 eV, so beside a steep edge they take in its tail.", "The rest of the states lies in shells that aren't named, such as most elements' outer s, or in no orbital, as between the atoms. Most metals' empty p shells aren't projected on, so their neighbours' counts and shares take in part of that weight.", "The d shell of Sc is wide enough to take in part of the neighbours' states, so its weight in the filled states and at the Fermi level can be too high."], "structure": {"cell": {"a": 6.863, "c": 17.614}, "sites": [["Sc", "6c", 0, 0, 0.2367], ["Sc", "18h", 0.166, 0.834, 0.0979], ["C", "9d", 0.5, 0, 0.5], ["N", "3b", 0, 0, 0.5], ["S", "3a", 0, 0, 0], ["S", "9e", 0.5, 0, 0]], "relaxed_in": "r²SCAN", "starting_structure": "a calculated one from the Alexandria database"}, "values": {"filled_shells": {"Sc 3d": {"electrons_per_atom": 1.6, "centre_eV": -3.24, "lower_mark_eV": -7.0, "upper_mark_eV": -1.3}, "C 2p": {"electrons_per_atom": 3.5, "centre_eV": -2.28, "lower_mark_eV": -3.7, "upper_mark_eV": -1.7}, "N 2p": {"electrons_per_atom": 4.3, "centre_eV": -3.72, "lower_mark_eV": -4.8, "upper_mark_eV": -2.8}, "S 3p": {"electrons_per_atom": 4.8, "centre_eV": -4.62, "lower_mark_eV": -6.0, "upper_mark_eV": -2.8}}, "states_at_the_fermi_level_per_eV_per_atom": 0.15, "mean_states_per_eV_per_atom_in_ranges_from_the_fermi_level": {"−1.5 to 0 eV": 0.079, "−0.3 to 0 eV": 0.12, "0 to 0.3 eV": 0.19, "0 to 1.5 eV": 0.31}, "shares_at_the_fermi_level_percent": {"Sc 3d": 85, "C 2p": 5, "S 3p": 5, "N 2p": 1, "the rest": 4}, "states_at_the_fermi_level_per_eV_per_atom_of_its_element": {"Sc 3d": 0.25, "C 2p": 0.039, "N 2p": 0.021, "S 3p": 0.029}}, "ground_state": {"method": "r²SCAN", "program": "our DFT code", "energy_above_hull_meV_per_atom": 1, "magnetic_order": "none"}, "notes_on_the_results": {"notes": ["Within 1.5 eV of the Fermi level the density of states, per eV and atom and averaged over about 0.1 eV, is highest (0.49) at the upper end of that range. Within 1.5 eV of the Fermi level it is lowest (0.014) at −0.85 eV."]}, "run_times": {"this_property": ["Our DFT code, r²SCAN single point with density of states (16 atoms, 7×7×7 k-mesh, 12×12×12 k-mesh for the density of states): 29 s on 16 vCPUs (AMD EPYC)."]}}